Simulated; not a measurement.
{"formula": "CdGa2Te4", "space_group": "I-4", "property": "electric field gradients and quadrupole couplings", "method": {"name": "r²SCAN+rVV10", "program": "dft", "known_error": "In our tests on 74 crystals, 83 quadrupole couplings of various elements lay typically 10% from the measured ones, and within 25% four times in five, though small ones can be far off."}, "notes": ["The gradients are for atoms at rest. Vzz is the tensor's principal value of largest size. A coupling is the size of eQVzz/h, for the isotope's tabulated quadrupole moment Q (Stone, IAEA, INDC(NDS)-0833, 2021). A site's number counts its element's sites in the structure's order.", "Spin–orbit coupling is left out, which can move the gradients at and beside Te. In our tests it moved some heavy elements' by next to nothing, and Bi's in Bi₂Se₃ by over half.", "The remaining notes are on the crystal's structure and ground state.", "The gap in r²SCAN+rVV10 is typically 20 to 30% too narrow, by our tests.", "With spin–orbit coupling a gap in r²SCAN+rVV10 is usually too narrow, so it needn't be nearer the real one than the gap without."], "structure": {"cell": {"a": 6.166, "c": 11.767}, "sites": [["Cd", "2a", 0, 0, 0], ["Ga", "2b", 0, 0, 0.5], ["Ga", "2c", 0, 0.5, 0.25], ["Te", "8g", 0.2238, 0.2481, 0.6386]], "relaxed_in": "r²SCAN+rVV10", "starting_structure": "a measured one from the Crystallography Open Database"}, "values": {"sites": {"Cd": {"Vzz_1e21_V_per_m2": 1.12, "asymmetry": 0.0}, "Ga1": {"Vzz_1e21_V_per_m2": -0.7, "asymmetry": 0.0, "Vzz_axis": "along c", "isotope": "69Ga", "quadrupole_coupling_size_MHz": 2.9, "highest_NQR_line_MHz": 1.45}, "Ga2": {"Vzz_1e21_V_per_m2": 1.14, "asymmetry": 0.0, "Vzz_axis": "along c", "isotope": "69Ga", "quadrupole_coupling_size_MHz": 4.72, "highest_NQR_line_MHz": 2.36}, "Te": {"Vzz_1e21_V_per_m2": -27.4, "asymmetry": 0.69}}}, "ground_state": {"method": "r²SCAN+rVV10", "program": "dft", "energy_above_hull_meV_per_atom": 0, "magnetic_order": "none"}, "notes_on_the_results": {"notes": ["By Löwdin's projections, Ga1's p orbital along the axis of Vzz holds 0.64 electrons, and the two across it 0.64 each on average; Ga2's p orbital along the axis of Vzz holds 0.64 electrons, and the two across it 0.64 each on average. These counts move charge from anions to cations, so they compare only between sites with like neighbours, and to about 0.03 electron. In our tests an imbalance of under 0.2 electron followed the gradient poorly."]}, "run_times": {"this_property": ["r²SCAN+rVV10 single point with electric field gradients (7 atoms, 200 k-points): 23 s on 4 vCPUs (AMD EPYC).", "r²SCAN+rVV10 single point (7 atoms, 200 k-points): 30 s on 4 vCPUs (AMD EPYC).", "Together these used 3.5 vCPU-minutes."]}}